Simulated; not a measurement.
{"formula": "Ca3LaBi3", "space_group": "P2_13", "property": "effective masses", "method": {"name": "r²SCAN+rVV10 without spin–orbit coupling or phonons, as the bare bands' conductivity masses, averaged over each edge's carriers at 300 K", "program": "The DFT code and BoltzTraP2 26.3.1", "known_error": "In our tests on two lead chalcogenides, of whose gaps spin–orbit coupling takes much, masses without it were about four times the measured ones or more."}, "notes": ["The distance to the next band is the least at one k-point, among the states within 0.1 eV of the edge.", "Spin–orbit coupling splits a degenerate valence top, and in our tests on nine cubic crystals made the holes' density-of-states mass 1.8 times lighter.", "Coordinates of k are in the reciprocal axes of the conventional cell.", "The remaining notes are on the crystal's structure and ground state.", "The ground state's band edges weren't searched for again with spin–orbit coupling, so its gap with that may be too wide. The ground state's two gaps alone don't show whether spin–orbit coupling has inverted the bands.", "Without spin–orbit coupling, the gap in r²SCAN+rVV10 of a compound of Pb, Bi or Po can be far wider than the real one, as it is in PbTe and Bi₂Te₃.", "With spin–orbit coupling a gap in r²SCAN+rVV10 is usually too narrow, unless the bands are inverted, so it needn't be nearer the real one than the gap without."], "caution": "Some of these results are doubtful; see the notes after them.", "values": {"electron_mass_mₑ": 2.3, "electron_density_of_states_mass_mₑ": 7.1, "effective_density_of_conduction_states_at_300_K_per_cm3": 4.8e+20, "conduction_bottom_at": "near k = (0.33, 0, 0)", "distance_to_the_next_conduction_band_eV": 0.0, "hole_mass_mₑ": 0.33, "hole_density_of_states_mass_mₑ": 0.61, "effective_density_of_valence_states_at_300_K_per_cm3": 1.2e+19, "valence_top_at": "Γ", "distance_to_the_next_valence_band_eV": 0.0}, "structure": {"cell": {"a": 9.691}, "sites": [["Ca", "4a", 0.0712, 0.0712, 0.0712], ["Ca", "4a", 0.5744, 0.5744, 0.5744], ["Ca", "4a", 0.8209, 0.8209, 0.8209], ["La", "4a", 0.3189, 0.3189, 0.3189], ["Bi", "12b", 0.0025, 0.7496, 0.123]], "relaxed_in": "r²SCAN+rVV10", "starting_structure": "a guess, made by putting other elements into another crystal's structure, and relaxing or resizing it with learned potentials"}, "ground_state": {"method": "r²SCAN+rVV10", "program": "dft", "energy_above_hull_meV_per_atom": 0, "magnetic_order": "none"}, "notes_on_the_results": {"notes": ["Spin–orbit coupling, which is left out, takes much of HSE06's gap, so the real masses may be far from these, and even several times lighter.", "Three bands meet at the valence top, to within 5 meV.", "Spin–orbit coupling may invert these bands, which would make these masses false."]}, "run_times": {"this_property": ["r²SCAN+rVV10 single point with band energies, 7 runs (28 atoms, 32 k-points): from 12 s (bands at 1 k-point) to 5.6 min (bands at 320 k-points) on 16 vCPUs (AMD EPYC), summing to 18 min.", "BoltzTraP2, band interpolation and Boltzmann transport (28 atoms, 15 bands, 276 irreducible k-points): 5 s on 4 vCPUs (Intel Xeon).", "Together these used 4.7 vCPU-hours."]}}